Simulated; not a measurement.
{"formula": "NaTl2Al3F12", "space_group": "R-3m", "property": "elastic stiffness", "method": {"name": "r²SCAN, from the stresses under small strains with the atoms relaxed, at 0 K", "program": "dft", "known_error": "In our tests of r²SCAN on semiconductors and insulators without moments, the bulk modulus was typically 6% from the measured one (167 crystals), and the shear modulus 4%, mostly too high (57)."}, "notes": ["The values leave out spin–orbit coupling.", "The remaining notes are on the crystal's structure and ground state.", "Without spin–orbit coupling, the gap in r²SCAN of a halide of Tl or Pb is typically about 10% too narrow.", "With spin–orbit coupling a gap in r²SCAN is usually too narrow, so it needn't be nearer the real one than the gap without."], "caution": "Some of these results are doubtful; see the notes after them.", "structure": {"cell": {"a": 7.006, "c": 17.501}, "sites": [["Na", "3a", 0, 0, 0], ["Tl", "6c", 0, 0, 0.3675], ["Al", "9d", 0.5, 0, 0.5], ["F", "18h", 0.124, 0.876, 0.1668], ["F", "18h", 0.1658, 0.8342, 0.9345]], "relaxed_in": "r²SCAN", "starting_structure": "a calculated one from the Alexandria database"}, "values": {"bulk_modulus_GPa": null, "shear_modulus_GPa": null, "young_modulus_GPa": null, "poisson_ratio": null, "elastically_stable": null, "elastic_constants_GPa": null, "density_g_per_cm3": 4.96}, "ground_state": {"method": "r²SCAN", "program": "dft", "energy_above_hull_meV_per_atom": 0, "magnetic_order": "none"}, "notes_on_the_results": {"notes": ["A strain of about 1% moves atoms by up to 0.23 Å, too far for the stresses to be taken as linear in it, so there are no reliable elastic constants. The crystal is very soft along that motion, or unstable. Atoms of the site F2, counting that element's sites in the structure's order, move furthest, one of them roughly along a, under the strain ε₃ = +1%, ε₄ = +0.8%, ε₅ = −1.3% (x along a and y in the plane of a and b).", "A linear fit to the stresses all the same gives, in GPa, C₁₁ = 127, C₁₂ = 39.8, C₁₃ = 26.0, C₃₃ = 54.0, C₄₄ = −23.7, C₁₄ = −10.2 (atoms relaxed under strains of about 1%, x along a and y in the plane of a and b). By those the crystal would be mechanically unstable, but such a fit can't show that it is. These numbers may be far off, and don't count as results."]}, "run_times": {"this_property": ["r²SCAN relaxation in a fixed cell for the elastic constants, 4 runs (18 atoms, 4×4×4 k-mesh): from 16 s (7 steps) to 31 s (9 steps) on 16 vCPUs (Intel Xeon), summing to 91 s."]}}